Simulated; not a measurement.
{"formula": "NH4AsO2", "space_group": "P2_1/c", "property": "band gap under pressure", "method": {"name": "r²SCAN+rVV10, from cells of slightly less and more volume with the shape and atoms relaxed, at 0 K", "program": "dft", "known_error": "In our tests of r²SCAN on nine mostly stiff crystals without moments, the gap's dE/d ln V was on average 1.0 eV from the measured one and its dE/dP 7 meV per GPa, though a soft crystal's error per GPa can be many times that."}, "notes": ["Its molecules, chains or layers are only weakly bound to one another, so the modulus, and any slope per GPa, is rough.", "The remaining notes are on the crystal's structure and ground state.", "The gap in r²SCAN+rVV10 is typically 20 to 30% too narrow, by our tests."], "caution": "Some of these results are doubtful; see the notes after them.", "structure": {"cell": {"a": 5.129, "b": 4.746, "c": 12.138, "beta": 87.51}, "sites": [["N", "4e", 0.2475, 0.2456, 0.4955], ["H", "4e", 0.0922, 0.251, 0.9433], ["H", "4e", 0.2395, 0.063, 0.5438], ["H", "4e", 0.2382, 0.0772, 0.0471], ["H", "4e", 0.422, 0.2502, 0.9493], ["As", "4e", 0.2835, 0.7236, 0.2491], ["O", "4e", 0.2346, 0.7428, 0.6099], ["O", "4e", 0.3823, 0.144, 0.7497]], "relaxed_in": "r²SCAN+rVV10", "starting_structure": "a measured one from the Crystallography Open Database"}, "values": {"gap_slope_with_pressure_meV_per_GPa": 14.0, "gap_slope_with_log_volume_eV": -0.31, "least_direct_gap_slope_with_log_volume_eV": 0.53, "hydrostatic_bulk_modulus_GPa": 22.0}, "ground_state": {"method": "r²SCAN+rVV10", "program": "dft", "energy_above_hull_meV_per_atom": 0, "band_gap_eV": 4.05, "magnetic_order": "none"}, "notes_on_the_results": {"notes": ["With 2% less and more volume (steps of 0.02 in ln V), and the shape and atoms relaxed, the pressure changes by +0.47 and −0.42 GPa, which is a bulk modulus of 22.0 GPa. Each 1% of volume changes a by 0.39%, b by 0.11% and c by 0.47%, and the angles too.", "The r²SCAN+rVV10 gap changes by +9 meV when squeezed and by −3 meV when stretched, so dE/d ln V is −0.31 eV and dE/dP is 14.0 meV per GPa. The two sides differ, so that slope is rough.", "The least direct gap changes by −8 meV when squeezed and by +13 meV when stretched, so its dE/d ln V is 0.53 eV and its dE/dP is −24.0 meV per GPa. The two sides differ, so that slope is rough.", "A slope of under 1 eV in the volume is within the method's error, so even its sign is unsure.", "The remaining notes are on the crystal's structure and ground state.", "Its volume ends 6% smaller than in the measured structure from which it began. The calculation leaves out thermal and zero-point expansion."]}, "run_times": {"this_property": ["r²SCAN+rVV10 relaxation in a fixed cell, 7 runs (32 atoms, 128 k-points): from 11 s (1 step) to 30 s (7 steps) on 16 vCPUs (AMD EPYC), summing to 2.5 min.", "r²SCAN+rVV10 single point with band energies, 3 runs (32 atoms, 32 k-points): from 7 s to 8 s (both of those: bands at 44 k-points) on 16 vCPUs (AMD EPYC), summing to 23 s.", "Together these used 45 vCPU-minutes."]}}